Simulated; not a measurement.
{"property": "adsorption energy", "adsorbate": "W(CO)6", "adsorbate_name": "hexacarbonyltungsten", "adsorbate_formula": "C6O6W", "surface": "bare Rh(111)", "series": ["Adsorption of the metal carbonyls on bare Rh(111), changing the metal", "Adsorption of compounds of W on bare Rh(111), changing the ligands", "Adsorption of W(CO)6 on the close-packed faces of bare metals, changing the metal"], "definition": "The energy of the slab with one adsorbate, less those of the relaxed clean slab and the free adsorbate, so that a negative one means binding. It has no zero-point, thermal or spin–orbit term.", "method": "Plane-wave PAW DFT, with a dipole correction and Gaussian smearing of 0.2 eV, extrapolated to none. r²SCAN+rVV10 relaxed the slabs at a cutoff of 570 eV with a shifted 2×2 mesh, and their energies are single points with a Γ-centred 3×3 mesh. rev-vdW-DF2 and vdW-DF2 each relaxed the lowest structure and its references again, with no search of its own (so a looser form may be lower in it) and with the slab scaled to its own lattice, at 510 eV (570 for vdW-DF2). The free adsorbate is in a box, at Γ with 0.01 eV of smearing, relaxed from a conformer that the learned potential OrbMol chose. The DFT code's cutoffs are the middle of a smooth edge, and its single points have its search for lower electronic states. The slab's runs have no spin, though r²SCAN+rVV10 would lower the clean one's free energy at this smearing by 0.10 eV by making it magnetic, which is probably an artefact.", "slab": "The slab was cut from the bulk crystal, with 4 atomic layers. The lowest 2 are held at the bulk's places. Its cell has 64 Rh, and one adsorbate on one side, which is 1.01 per nm².", "search": "The learned potential PET-MAD with D3 and another learned potential proposed poses from 240 starts and 64 further moves. DFT took a few steps in 14 trials, and went on to relax 8. The search was for the whole molecule, and didn't look for its reactions, whose products may lie much lower. One of DFT's starts was a structure from a separate study on the same slab. Starts were put in contact, so a barrier may lie between the gas and a structure here.", "known_errors": "Against 16 measured energies of NH₃ and small organic molecules on Cu, Ag, Au and Pt, r²SCAN+rVV10 failed our check. It missed them by 0.22 eV on average (31% of their mean), always binding too strongly, and changes between like cases by 0.22 eV (42%). The other methods' errors in the energies were 11% in rev-vdW-DF2, 34% in vdW-DF2 and 55% in RPBE (4 cases). None of those adsorbates had W. Against the RPA on its own structures, on Cu, Ru, Mo and TiN, r²SCAN+rVV10 bound molecules more strongly by 0.42 eV on average (44%, in 38 cases), and atoms and radicals by 0.45 eV (12%, in 17). rev-vdW-DF2 did so by 21% and 13%. In 70 random cases, two searches that were at least as thorough as this one differed by over 0.05 eV in five (by up to 1.2 eV, or about 50%), and in a sixth only one of them found a minimum with the molecule whole. So a lower structure is missed in a few per cent or more. In 25 cases, 1.3 to 2 times the area moved the energy by 0.02 eV on average (1%), and 0.19 at most. On ten metallic faces two more held layers moved CO's and O's energies by 0.06 eV on average (2%), and by 0.13 at most.", "adsorption_energy_eV": {"r²SCAN+rVV10": -3.41, "rev-vdW-DF2": -2.76, "vdW-DF2": null}, "why_null": {"vdW-DF2": "It didn't keep this form in that functional. It is split into C5O5W (bonded to the surface's Rh) and CO (bonded to the surface's Rh). Within the adsorbate 1 W–C bond opened."}, "agreement": "The 2 functionals agree on the sign. They span 0.65 eV, or 19% of r²SCAN+rVV10's value.", "lower_product_from_another_start": {"about": "So in r²SCAN+rVV10 the whole adsorbate is at best metastable. The barrier to this wasn't calculated and may be high, and other products may lie lower.", "binding": "It is split into C4O4W (bonded to the surface's Rh) and 2 × CO (bonded to the surface's Rh). Within the adsorbate 2 W–C bonds opened.", "energy_from_the_same_zero_eV": {"r²SCAN+rVV10": -4.57, "rev-vdW-DF2": -3.96, "vdW-DF2": -2.01}}, "log10_of_the_desorption_rate_per_s": {"about": "Only an estimate, which takes the binding energy for the barrier. Its prefactor of 1e16 per second is assumed, and could be off by two or three powers of ten. Each 0.1 eV of error in the energy is about another, and r²SCAN+rVV10 mostly binds too strongly, so the true rate is probably higher, and may lie outside the range. A reaction may come first.", "150 °C": {"r²SCAN+rVV10": -25, "range_over_the_functionals": [-25, -17]}, "300 °C": {"r²SCAN+rVV10": -14, "range_over_the_functionals": [-14, -8]}}, "in_r²SCAN+rVV10": {"geometry": {"about": "A bond here is a distance within 0.4 Å of the sum of two covalent radii, or 0.3 Å with H.", "binding": "Its W is bonded to 2 Rh of the surface; 1 of its C is bonded to 1 Rh of the surface; 2 of its C are each bonded to 3 Rh of the surface; 3 of its O are each bonded to 1 Rh of the surface.", "bonds_to_the_surface": {"adsorbate W (which had bonds to 6 C) to surface Rh": {"ang": [2.67, 2.72], "bond_index_ICOBI": [0.28, 0.22]}, "adsorbate C (which had bonds to 1 O and 1 W) to surface Rh": {"ang": [1.96, 1.98, 2.0, 2.12, 2.24, 2.28, 2.33], "bond_index_ICOBI": [0.64, 0.63, 0.59, 0.43, 0.33, 0.2, 0.17]}, "adsorbate O (which had bonds to 1 C) to surface Rh": {"ang": [2.2, 2.21, 2.27], "bond_index_ICOBI": [0.22, 0.22, 0.19]}}, "height_of_its_lowest_C_over_the_outermost_Rh_ang": 1.52, "its_most_changed_bonds_free_and_adsorbed_ang": {"W–C": [[2.048, 2.347], [2.048, 2.273], [2.048, 2.112], [2.048, 2.005]], "C–O": [[1.142, 1.233], [1.142, 1.228], [1.142, 1.206], [1.142, 1.137]]}, "largest_move_in_the_slab_but_for_H_ang": {"Rh": 0.19}, "shortest_distance_to_its_periodic_images_ang": 5.48}, "parts_of_the_energy_eV": {"straining_the_slab": 0.54, "straining_the_adsorbate": 3.39, "between_its_periodic_images_without_the_slab": -0.01, "joining_the_two_in_those_shapes": -7.33}, "rVV10's_term_within_the_whole_eV": -1.06, "bader_charges_e": {"net_on_the_adsorbate's_atoms": -0.82, "at_its_closest_bonds_before_and_after": {"adsorbate W (which had bonds to 6 C)": [1.63, 1.62], "adsorbate C (which had bonds to 1 O and 1 W)": [0.9, 0.64], "adsorbate O (which had bonds to 1 C)": [-1.17, -1.13], "surface Rh": [-0.06, -0.08]}}, "dipole_of_the_free_adsorbate_debye": 0.0, "work_function_clean_and_covered_eV": [5.23, 5.31], "d_band_centre_of_the_clean_site_from_the_fermi_level_eV": {"Rh": -1.91}, "other_relaxed_structures": [{"binding": "No atom of it is within bonding distance of the surface, and it has no ordinary hydrogen bond.", "energy_from_the_same_zero_eV": -0.64}], "structure": {"about": "In Å, from the slab's nearest atom, with z along the outward normal.", "cell_ang": [[10.714, 0.0, 0.0], [-5.357, 9.279, 0.0], [0.0, 0.0, 27.0]], "adsorbate": ["W 0.56 -1.15 2.35", "C -0.44 0.63 1.80", "O -1.02 1.63 2.13", "C 2.71 -1.53 1.49", "O 3.67 -2.03 2.08", "C -0.18 -3.16 1.56", "O -0.22 -4.27 2.07", "C 1.55 0.18 3.48", "O 2.12 0.93 4.13", "C -1.07 -1.27 3.51", "O -2.01 -1.34 4.16", "C 1.32 -2.44 3.75", "O 1.73 -3.13 4.55"], "nearest_atoms_of_the_slab": ["Rh 0.00 0.00 0.00", "Rh -1.29 -2.39 0.11", "Rh 2.72 -0.09 0.10", "Rh 1.40 -2.46 0.12", "Rh 0.02 -4.83 -0.04", "Rh 4.12 -2.46 -0.03", "Rh -1.35 2.26 -0.02", "Rh -2.69 -0.10 -0.09", "Rh 1.41 2.25 -0.08", "Rh -2.67 -4.74 -0.08", "Rh 5.41 -0.10 -0.08", "Rh 2.73 -4.76 -0.08", "Rh 2.68 -1.65 -2.21", "Rh -1.32 -7.09 -0.08", "Rh -4.01 2.20 -0.08", "Rh 6.76 -2.43 -0.07", "Rh 0.05 4.53 -0.08"]}}, "as_the_other_functionals_relaxed_it": {"rev-vdW-DF2": {"lattice_longer_by_percent": 0.6, "bond_from_its_W_to_Rh_ang": 2.69}}, "orbital_levels_from_the_vacuum_eV": {"about": "An empty level within 1.2 eV of the vacuum is left out.", "r²SCAN+rVV10": {"free_adsorbate": {"highest_filled": -6.6, "lowest_empty": -2.74}}}, "runs_below": "They are those on the slab with its adsorbate, and any that ran out of memory. The references' had like inputs, and are left out with their warnings. The first steps were stopped after six on purpose, which the DFT code can call a failure.", "run_times": ["relaxations with a learned potential, and not DFT (77 atoms): 40 s on one shared H100.", "search for poses with the learned potential PET-MAD-S 1.6.0 and D3 (77 atoms): 1,109 s on 16 vCPUs (AMD EPYC).", "r²SCAN+rVV10 first steps from several poses in the DFT code, 4 runs (77 atoms): 398 to 1,252 s each on 8 vCPUs (AMD EPYC, Intel Xeon).", "r²SCAN+rVV10 relaxation, 7 runs (77 atoms): 149 to 466 s each on 8 vCPUs (AMD EPYC, Intel Xeon).", "run in the DFT code that needed more memory: 451 s on 8 vCPUs (AMD EPYC).", "r²SCAN+rVV10 single point (77 atoms): 311 s on 16 vCPUs (AMD EPYC).", "r²SCAN+rVV10 single point, 2 runs (77 atoms): 359 to 417 s each on 8 vCPUs (AMD EPYC).", "rev-vdW-DF2 relaxation, 2 runs (77 atoms): 243 to 476 s each on 8 vCPUs (AMD EPYC).", "rev-vdW-DF2 single point, 2 runs (77 atoms): 94 to 105 s each on 8 vCPUs (AMD EPYC).", "vdW-DF2 relaxation, 2 runs (77 atoms): 619 s each on 8 vCPUs (AMD EPYC, Intel Xeon).", "vdW-DF2 single point, 2 runs (77 atoms): 144 to 148 s each on 8 vCPUs (AMD EPYC)."]}